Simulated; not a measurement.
{"formula": "Mg6NiCoO8", "space_group": "P4/mmm", "property": "Bader charges", "method": {"name": "r²SCAN+U (U = 2.4 eV on Ni and 2.3 eV on Co), with Bader's analysis of the density", "program": "our DFT code", "known_error": "In our tests on over 100 crystals, our DFT code's and VASP's mean charges of an element differed by 0.01 e in the median, and by about 0.3 e at most, in perchlorates, where our DFT code's match a calculation with all the electrons."}, "notes": ["Sites are numbered by element in the order of the structure's list, and are given only where an element's atoms differ by 0.05 e or more.", "A Bader charge is not an oxidation state: in a salt it's usually smaller, and in an alloy it also counts how the atoms share the space.", "Our own script averages the atoms' charges, and gives any maximum of the density on a bond between two like atoms of a non-metal or metalloid to those atoms.", "The remaining notes are on the crystal's structure and ground state.", "In our tests on oxides, the gap in r²SCAN with a U missed measured ones by 0.5 eV on average, and was about as often too wide as too narrow.", "r²SCAN+U can choose the wrong magnetic order, or give one to a crystal that really has none."], "structure": {"cell": {"a": 4.206, "c": 8.416}, "sites": [["Mg", "1a", 0, 0, 0], ["Mg", "1b", 0, 0, 0.5], ["Mg", "4i", 0, 0.5, 0.2488], ["Ni", "1c", 0.5, 0.5, 0], ["Co", "1d", 0.5, 0.5, 0.5], ["O", "2e", 0, 0.5, 0.5], ["O", "2f", 0, 0.5, 0], ["O", "2g", 0, 0, 0.2501], ["O", "2h", 0.5, 0.5, 0.2476]], "relaxed_in": "r²SCAN+U (U = 2.4 eV on Ni and 2.3 eV on Co)", "starting_structure": "a calculated one from the Materials Project"}, "values": {"mean_charges_e": {"Mg": 1.75, "Ni": 1.24, "Co": 1.32, "O": -1.63}, "charges_of_unlike_sites_e": {"O1": -1.6, "O2": -1.58, "O3": -1.74, "O4": -1.59}, "mean_basin_volumes_Å3": {"Mg": 4.5, "Ni": 8.6, "Co": 8.7, "O": 13.1}}, "ground_state": {"method": "r²SCAN+U", "program": "our DFT code", "energy_above_hull_meV_per_atom": 0, "magnetic_order": "antiferromagnetic"}, "run_times": {"this_property": ["Our DFT code, r²SCAN+U single point with Bader charges (32 atoms, 140 k-points, spin-polarised): 95 s on 16 vCPUs (Intel Xeon)."]}}